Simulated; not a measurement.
{"formula": "RbScCr2O8", "space_group": "Pnma", "property": "effective masses", "method": {"name": "r²SCAN without spin–orbit coupling or phonons, as the bare bands' conductivity masses, averaged over each edge's carriers at 300 K", "program": "The DFT code and BoltzTraP2 26.3.1"}, "notes": ["A carrier's mass is the harmonic mean over directions.", "The distance to the next band is the least at one k-point, among the states within 0.1 eV of the edge.", "Values are capped at 50 mₑ. A heavier mass is only rough, and the interpolation's noise can make it far too light.", "Coordinates of k are in the reciprocal axes of the conventional cell.", "The remaining notes are on the crystal's structure and ground state.", "In a chromate or an alkali metal's vanadate, the gap in r²SCAN can be too wide, as four were by 15 to 23% in our tests."], "caution": "Some of these results are doubtful; see the notes after them.", "structure": {"cell": {"a": 15.548, "b": 5.689, "c": 8.365}, "sites": [["Rb", "4c", 0.2109, 0.25, 0.0034], ["Sc", "4c", 0.4452, 0.25, 0.2342], ["Cr", "4c", 0.1216, 0.25, 0.537], ["Cr", "4c", 0.4163, 0.25, 0.6439], ["O", "4c", 0.0221, 0.25, 0.4721], ["O", "4c", 0.1873, 0.25, 0.3918], ["O", "4c", 0.3331, 0.25, 0.7543], ["O", "4c", 0.383, 0.25, 0.4547], ["O", "8d", 0.0266, 0.511, 0.1764], ["O", "8d", 0.1379, 0.0095, 0.6476]], "relaxed_in": "r²SCAN", "starting_structure": "a calculated one from the Materials Cloud three-dimensional crystals database, as copied in the data set Massive Atomic Diversity"}, "values": {"electron_mass_mₑ": 4.4, "electron_masses_by_direction_mₑ": {"along b": 2.7, "along c": 3.2, "along a": "over 50"}, "electron_density_of_states_mass_mₑ": 9.2, "effective_density_of_conduction_states_at_300_K_per_cm3": 7e+20, "conduction_bottom_at": "near k = (0, 0.22, 0.5)", "distance_to_the_next_conduction_band_eV": 0.0, "hole_mass_mₑ": 8.9, "hole_masses_by_direction_mₑ": {"along b": 3.2, "along c": 44, "along a": "over 50"}, "hole_density_of_states_mass_mₑ": 11, "effective_density_of_valence_states_at_300_K_per_cm3": 8.7e+20, "valence_top_at": "zone-boundary point k = (0, 0, 0.5)", "distance_to_the_next_valence_band_eV": 0.0}, "ground_state": {"method": "r²SCAN", "program": "dft", "energy_above_hull_meV_per_atom": 6, "magnetic_order": "none"}, "notes_on_the_results": {"notes": ["Electrons, whose edge lies at a point near k = (0, 0.22, 0.5): 2.69 mₑ along b, 3.24 along c and over 450 along a, with a harmonic mean of 4.39. Their density-of-states mass, with all bands and valleys, is 9.19 mₑ. Two bands meet at the edge, to within 5 meV.", "Holes, whose edge lies at the zone-boundary point k = (0, 0, 0.5): 3.24 mₑ along b, 43.8 along c and over 180 along a, with a harmonic mean of 8.90. Their density-of-states mass, with all bands and valleys, is 10.6 mₑ. Two bands meet at the edge, to within 5 meV.", "HSE06 puts the valence top near k = (0, 0, 0.33), so the holes' masses may differ from these.", "The remaining notes are on the crystal's structure and ground state.", "The crystal lies 6 meV per atom above another structure of this formula, one from Alexandria in space group P-3."], "on_the_method": {"known_error": "We have no test on bands as narrow as its electrons' and holes', whose masses depend strongly on the functional, and whose real carriers often hop as small polarons."}}, "run_times": {"this_property": ["r²SCAN single point with band energies, 5 runs (48 atoms, 12 k-points): from 11 s (bands at 24 k-points) to 90 s (bands at 320 k-points) on 16 vCPUs, summing to 4.6 min.", "r²SCAN single point with band energies (48 atoms, 12 k-points, bands at 1 k-point): 32 s on 4 vCPUs (Intel Xeon).", "BoltzTraP2, band interpolation and Boltzmann transport (48 atoms, 29 bands, 193 irreducible k-points): 5 s on 4 vCPUs (Intel Xeon).", "Together these used 76 vCPU-minutes."]}}